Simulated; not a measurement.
{"material": "amorphous Ge₁₈Sb₁₇Se₆₅", "nominal_atomic_percent": {"Ge": 18.0, "Sb": 17.0, "Se": 65.0}, "how_its_cells_were_made": "A learned potential (a NEP) cooled 6 melts of about 100 atoms (starting temperature 1200 K) at 0.7 K/ps, under 0.3 GPa, and another, PET-MAD, annealed them. VASP, in r²SCAN+rVV10 without spin, then relaxed each glass's atoms and volume at 0 K. The melts were cooled under a load, which was chosen to bring six trial glasses near their measured densities. So fast a quench leaves more disorder than a real glass has, and the composition may really crystallise or unmix.", "cell": "Number 5 of 6. One cell's values scatter about the glass's.", "atoms_in_the_cell": {"Ge": 18, "Sb": 16, "Se": 64}, "structure": {"method": "A learned potential's quench, last relaxed in r²SCAN+rVV10 by our DFT code.", "cubic_cell_side_angstrom": 14.31, "positions_angstrom": {"Ge": [[4.31, 4.6, 5.75], [13.73, 4.37, 5.9], [13.47, 12.31, 4.31], [12.91, 2.27, 8.74], [12.28, 3.32, 2.73], [13.84, 9.39, 10.47], [8.93, 0.5, 13.07], [3.2, 11.77, 8.27], [1.5, 7.12, 12.26], [5.63, 3.36, 8.99], [11.88, 6.84, 3.75], [2.69, 1.57, 0.19], [2.13, 2.59, 7.68], [12.98, 5.77, 10.64], [8.28, 13.92, 4.87], [4.63, 8.02, 4.38], [7.0, 2.3, 5.4], [1.88, 12.97, 2.4]], "Sb": [[3.6, 11.65, 13.93], [8.3, 7.48, 2.91], [0.56, 8.89, 3.24], [12.29, 1.87, 14.0], [5.79, 8.22, 0.58], [9.1, 2.51, 10.17], [9.52, 8.93, 10.83], [1.68, 0.2, 11.15], [6.27, 2.57, 14.12], [10.8, 6.65, 7.87], [3.47, 4.45, 12.51], [10.29, 11.51, 5.73], [6.15, 11.5, 10.77], [12.01, 12.69, 11.31], [5.54, 11.13, 5.84], [7.85, 6.24, 13.78]], "Se": [[11.36, 0.67, 9.44], [11.8, 3.47, 7.02], [1.11, 4.73, 7.54], [10.53, 9.17, 8.46], [11.26, 1.31, 2.0], [7.0, 1.86, 7.8], [10.71, 4.76, 3.79], [10.65, 5.75, 10.36], [10.22, 8.29, 4.56], [10.66, 13.25, 13.56], [13.0, 7.65, 1.83], [4.14, 12.94, 1.87], [4.88, 5.31, 7.92], [0.68, 10.98, 1.42], [3.46, 10.08, 4.55], [14.17, 13.28, 12.67], [13.56, 6.48, 12.79], [13.81, 11.17, 8.87], [7.5, 7.99, 8.91], [6.16, 11.61, 13.46], [8.78, 11.38, 10.47], [2.87, 12.22, 10.57], [3.35, 2.42, 5.65], [4.89, 10.07, 8.15], [5.85, 9.09, 11.76], [9.28, 1.78, 4.98], [12.11, 13.41, 5.9], [13.75, 3.51, 10.61], [8.26, 6.06, 7.75], [13.88, 7.38, 9.11], [12.07, 9.9, 12.01], [1.56, 9.41, 11.72], [6.64, 8.39, 5.48], [3.53, 2.28, 9.6], [12.98, 4.18, 0.68], [5.53, 7.35, 10.17], [7.6, 4.28, 1.18], [12.84, 12.33, 2.07], [7.58, 0.46, 0.69], [14.26, 2.99, 4.06], [4.29, 2.68, 1.53], [7.38, 9.69, 1.96], [1.37, 13.11, 4.68], [13.54, 6.72, 5.48], [8.46, 12.87, 7.01], [9.85, 7.26, 0.67], [4.12, 13.36, 6.87], [1.39, 2.99, 13.1], [13.35, 10.01, 4.99], [1.27, 10.59, 7.45], [0.42, 0.94, 7.84], [4.89, 6.66, 2.47], [2.98, 9.53, 0.97], [9.84, 2.75, 12.83], [6.27, 4.33, 4.41], [3.01, 6.53, 5.34], [3.75, 0.29, 12.81], [0.88, 0.58, 1.35], [9.25, 12.33, 3.46], [6.86, 4.0, 10.86], [2.83, 6.44, 14.08], [6.08, 0.34, 4.37], [2.47, 5.81, 10.55], [7.87, 0.33, 10.97]]}}, "density": {"method": "The volume that VASP's r²SCAN+rVV10 gave after the learned potential's quench.", "known_error": "It was about 4% under the measured density in 32 chalcogenide glasses and films.", "g_per_cm3": 4.71}, "thermal_conductivity": {"method": "Calculated by the harmonic theory of Allen and Feldman, in r²SCAN+rVV10 without spin, by our plane-wave PAW DFT code. That relaxed the cell's atoms again at its volume, to 0.003 eV/Å, and found its force constants by perturbation theory, at 300 eV and Γ. They were interpolated to 4×4×4 wavevectors, with the long-ranged forces of the Born charges. A mode's diffusivity sums its couplings to the others by the heat flux, and we gave that sum's delta function a Gaussian's standard deviation of 0.37 meV, which is four spacings of the lower half of the modes. The modes have Bose–Einstein statistics, and the structure is frozen at every temperature. Anharmonicity, the long free paths of sound waves, any electrons' heat and a film's interfaces are left out.", "known_error": "It usually reads low, and it failed its check on changes. For about 35 chalcogenide glasses and films at room temperature, it gave a median of about 0.75 of the measured value, and 0.6 to 1.15 for eight in ten. Most bulk selenides read about 0.7, as did Ge₂Sb₂Te₅, the best-measured film, while one laboratory's films and two Te-rich glasses mostly read high. It followed the changes among bulk Ge–Ga–Se glasses, but among like tellurides it did worse than assuming none. Other temperatures are unchecked, and many such glasses soften or crystallise below 600 K.", "at_300_k_w_per_m_k": 0.154, "along_x_y_and_z_at_300_k_w_per_m_k": [0.177, 0.15, 0.136], "by_temperature_w_per_m_k": {"100 K": 0.139, "150 K": 0.148, "200 K": 0.151, "250 K": 0.153, "300 K": 0.154, "400 K": 0.156, "500 K": 0.156, "600 K": 0.156}}, "dielectric_response": {"method": "Perturbation theory in r²SCAN+rVV10 by our DFT code, on one shifted k-point, with the ions' part from the harmonic modes at Γ. One soft mode can dominate that part in a cell.", "known_error": "These weren't checked against measurements, and defect levels in a quenched cell's gap can inflate them. In 99 chalcogenide cells the electronic constant was a median 6% above that of a method in VASP, and the static one 9%.", "electronic_dielectric_constant": 8.61, "static_dielectric_constant": 18.0, "mean_born_charges_e": {"Ge": 2.56, "Sb": 2.9, "Se": -1.45}}, "run_times": ["r²SCAN+rVV10 relaxation, perturbation theory with a field and Allen–Feldman sums in our DFT code (98 atoms): 975 s on 16 vCPUs (AMD EPYC)."]}